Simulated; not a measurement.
{"formula": "MgS", "space_group": "Fm-3m", "property": "Raman spectrum", "method": {"name": "harmonic modes at Γ, from force constants and Born charges by perturbation theory in r²SCAN", "program": "The DFT code, with our own scripts for the modes and their symmetries", "known_error": "In our tests on 40 insulators, half of 110 measured Raman lines were met within 1.4%, and nine in ten within 7%."}, "notes": ["The remaining notes are on the crystal's structure and ground state.", "The gap in r²SCAN is typically 20 to 30% too narrow, by our tests."], "caution": "The crystal's structure or ground state is in some doubt; see the notes after the results.", "structure": {"cell": {"a": 5.204}, "sites": [["Mg", "4a", 0, 0, 0], ["S", "4b", 0.5, 0.5, 0.5]], "relaxed_in": "r²SCAN", "starting_structure": "a measured one from the Crystallography Open Database"}, "values": {"lines_allowed_by_symmetry": 0, "strongest_line_cm-1": null, "strongest_line_percent_of_area": null, "strongest_line_efficiency_1e-9_per_cm_per_sr": 0, "total_efficiency_1e-9_per_cm_per_sr": 0, "lines": [], "optical_modes_by_where_symmetry_allows_them": {"infrared": "T1u"}, "mean_electronic_permittivity": 4.9}, "measured": ["The measured highest infrared-active phonon that isn't an LO mode is 240 cm⁻¹, by infrared spectroscopy (quoted by Chmeruk and Núñez-Valdez, arXiv:2212.11645, 2022).", "A measured frequency includes anharmonicity, which a harmonic one leaves out, and a mode that the measurement doesn't see can lie higher.", "Measured: electronic permittivity 5.11 (rock-salt).", "Measured: electronic permittivity 5.1 (rock salt)."], "ground_state": {"method": "r²SCAN", "program": "dft", "energy_above_hull_meV_per_atom": 0, "magnetic_order": "none"}, "notes_on_the_results": {"notes": ["There is no first-order Raman line. Weaker scattering by pairs of phonons isn't calculated.", "A separate calculation of its harmonic spectrum, by frozen waves, found no imaginary mode at its own wavevectors.", "The remaining notes are on the crystal's structure and ground state.", "Learned potentials relaxed some other structures of this formula and put them higher, and DFT didn't calculate them, so one may still be lower."]}, "run_times": {"this_property": ["r²SCAN DFPT Γ-point phonons, permittivity and Born charges with their ground state (2 atoms, 6×6×6 k-mesh, 6×6×6 k-mesh for the field's response in a reduced basis): 10 s on 4 vCPUs (AMD EPYC)."]}}